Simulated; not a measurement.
{"material": "CuAu(101) on Ta₂O₅(100) (B-type pentoxide structure)", "family": "metal films on oxides and halides", "design": {"metal": "CuAu(101)", "substrate": "Ta2O5(100)"}, "interface": "CuAu(101) on Ta₂O₅(100) (B-type pentoxide structure)", "metal_structure": "L1₀", "model": "A clean film on a clean face, at 0 K. It is strained to a common cell with at least six of its atoms to a layer, and never to a smaller one or a multiple of that, even where the two lattices match, so it usually meets the face at many different sites. The work of adhesion is the work to part them, or twice the metal's surface energy if that is less. The contact angle follows from it by the Young–Dupré equation.", "method": "r²SCAN+rVV10 with PAW at 450 eV, in the DFT code. The learned potential PET-MAD searched for the face's reconstruction and the film's placing, and DFT relaxed the lowest that it found, with the ceramic's lower half held and the film's outer layers rigid. There is no dipole correction. Each material's crystal and surface energy, and an insulator's band edges, were calculated once beforehand, and aren't among this design's timed runs.", "check_against_measurements": {"summary": "The work of adhesion was compared with published wetting, mostly read at second hand (Harding 1970, Ogino 1973, Li 1992, Gladkikh 2015, and others). Nearly all is of liquid drops, whose works were divided by 0.78, the median ratio of the liquids' measured tensions to the calculated surface energies. On 46 pairs, changes were 0.73 J/m² off, against 0.84 for predicting none, but changes of substrate alone were no better than predicting none, and Fe, Co and Ni on silica came out about 1 J/m² too low. So the least change is supported only for a change of metal. A single contact angle, fitted to all pairs, does better, at 0.60. Pairs that reacted in the laboratory were left out, though some are allowed here, such as Ti on MgO. The angle was not scored, and the height and the barrier are unchecked. Three pairs that were found later, on Y₂O₃ and BaTiO₃, were missed by 0.4 to 0.6 J/m², and leave those figures nearly as they are. Only 16 of the listed crystals were compared, so the rest are unchecked, as are films of Sb, Bi and compounds.", "properties": {"work of adhesion": {"bar": "missed, with an error in a change of 0.73 J/m² where at most 0.45 was allowed, and 73% of signs right where 80% were needed", "least_change_taken_as_resolved": "0.8 J/m²"}}, "failed": {"a work of adhesion's change between two substrates": "an error in a change of 0.68 J/m², against a bar of 0.45 and 0.60 for predicting no change"}}, "warnings": ["A barrier below about 1 eV may be no barrier at all, since r²SCAN's Fermi level stops near its own conduction edge, which lies up to 0.8 eV below HSE06's.", "There is no Hubbard U, and no spin unless the metal is a magnet, so electrons that pass to the oxide's cations are poorly described.", "The film is perfectly ordered, and none of its elements is let gather at a face. Its contact angle is only formal."], "work_of_adhesion_J_per_m2": 0.83, "work_to_part_J_per_m2": 0.83, "work_to_part_before_sides_relax_J_per_m2": 1.01, "work_to_part_by_PET_MAD_J_per_m2": 0.49, "given_back_as_sides_relax_J_per_m2": {"film": 0.04, "ceramic": 0.14}, "contact_angle_degrees": 114, "metal_surface_energy_J_per_m2": 1.41, "ceramic_surface_energy_mean_of_both_faces_J_per_m2": 1.26, "first_layer_above_highest_ceramic_atom_angstrom": 2.11, "first_layer_to_nearest_ceramic_atom": {"Au–O": {"least_angstrom": 2.45, "mean_angstrom": 2.92, "film_atoms": 4, "film_atoms_near_the_least": 2, "near_means_within_angstrom": 0.35}, "Au–Ta": {"least_angstrom": 3.14, "mean_angstrom": 3.32, "film_atoms": 4, "film_atoms_near_the_least": 4, "near_means_within_angstrom": 0.35}, "Cu–O": {"least_angstrom": 2.02, "mean_angstrom": 2.67, "film_atoms": 4, "film_atoms_near_the_least": 2, "near_means_within_angstrom": 0.35}, "Cu–Ta": {"least_angstrom": 3.33, "mean_angstrom": 3.38, "film_atoms": 4, "film_atoms_near_the_least": 4, "near_means_within_angstrom": 0.35}}, "in_the_top_angstrom_of_a_cell_of_the_bare_face": "4 O and 2 Ta", "area_angstrom2": 53.4, "film_principal_strains": [0.0569, -0.021], "angle_as_laid_between_film_shortest_in_plane_bond_and_face_shortest_repeat_degrees": 29.6, "k_mesh": [5, 3, 1], "electron_barrier_with_HSE06_edges_eV": 0.61, "ceramic_HSE06_gap_on_its_mesh_eV": 4.79, "barrier_range_over_the_middle_atoms_eV": 0.19, "barrier_definition": "The bulk's HSE06 conduction edge, lined up on the electrostatic potential at the slab's middle atoms, less the slab's r²SCAN+rVV10 Fermi level. The range is the span of those atoms' line-ups. That span is between single sites of a thin, relaxed slab, and isn't the mean's error. In 173 test designs the innermost atoms alone moved the mean by at most about 0.25 eV.", "bulk_HSE06_and_r2SCAN_edges_seconds_on_16_CPUs": 100, "crystals": ["Ta₂O₅ is indexed in C2/c, with a = 12.782 Å, b = 4.846 Å, c = 5.512 Å, β = 104.2°, as DFT relaxed it. It started from the Crystallography Open Database's entry 1528678, of Nb2O5, which PET-MAD relaxed first.", "CuAu is indexed in P4/mmm, with a = 2.845 Å, c = 3.533 Å, as DFT relaxed it. It started from the Crystallography Open Database's entry 9004223, which PET-MAD relaxed first."], "structure_relaxed_by_PET_MAD": {"cell_angstrom": [[0.0, 5.512, 0.0], [-9.691, 0.0, 0.0], [0.0, 0.0, 31.355]], "elements": ["O", "O", "O", "O", "Ta", "Ta", "Ta", "Ta", "O", "O", "O", "O", "O", "O", "O", "O", "O", "O", "O", "O", "Ta", "Ta", "Ta", "Ta", "O", "O", "O", "O", "O", "O", "O", "O", "Ta", "Ta", "Ta", "Ta", "O", "O", "O", "O", "O", "O", "O", "O", "O", "O", "O", "O", "Ta", "Ta", "Ta", "Ta", "O", "O", "O", "O", "Cu", "Cu", "Cu", "Cu", "Au", "Au", "Au", "Au", "Cu", "Cu", "Cu", "Cu", "Au", "Au", "Au", "Au", "Cu", "Cu", "Cu", "Cu", "Au", "Au", "Au", "Au", "Cu", "Cu", "Cu", "Cu", "Au", "Au", "Au", "Au"], "positions_angstrom": [[-4.699, 0.429, 5.5], [-9.545, 0.429, 5.5], [-0.143, 3.185, 5.5], [-4.989, 3.185, 5.5], [-3.766, 4.433, 6.303], [-8.612, 4.433, 6.303], [-1.078, 1.677, 6.302], [-5.924, 1.677, 6.302], [-2.555, 2.927, 6.341], [-7.401, 2.927, 6.341], [-2.287, 0.17, 6.339], [-7.133, 0.17, 6.339], [-4.359, 4.53, 8.094], [-9.205, 4.53, 8.094], [-0.487, 1.773, 8.094], [-5.333, 1.773, 8.094], [-2.145, 3.645, 9.439], [-6.991, 3.645, 9.439], [-2.701, 0.889, 9.439], [-7.547, 0.889, 9.439], [-1.196, 2.117, 9.828], [-6.042, 2.117, 9.828], [-3.649, 4.873, 9.827], [-8.495, 4.873, 9.827], [-0.35, 0.32, 10.637], [-5.196, 0.32, 10.637], [-4.496, 3.076, 10.637], [-9.341, 3.076, 10.637], [-2.074, 2.004, 11.774], [-6.923, 1.998, 11.774], [-2.768, 4.756, 11.778], [-7.619, 4.76, 11.769], [-1.213, 0.191, 12.534], [-6.06, 0.187, 12.535], [-3.629, 2.946, 12.548], [-8.48, 2.947, 12.527], [-0.289, 4.179, 12.974], [-5.124, 4.18, 12.957], [-4.572, 1.426, 12.96], [-9.401, 1.423, 12.968], [-2.969, 3.281, 14.346], [-7.748, 3.34, 14.285], [-1.93, 0.603, 14.295], [-6.752, 0.508, 14.323], [-4.774, 4.802, 16.115], [-9.461, 5.085, 15.94], [-0.213, 2.334, 15.994], [-4.928, 2.032, 16.052], [-3.523, 3.367, 16.131], [-8.386, 3.457, 16.032], [-1.288, 0.697, 16.045], [-6.188, 0.614, 16.096], [-2.517, 1.899, 17.05], [-7.452, 1.913, 16.777], [-2.229, 4.672, 16.765], [-7.179, 4.655, 17.052], [-7.228, 4.671, 19.097], [-14.521, 6.102, 19.279], [-9.663, 3.355, 19.282], [-12.086, 7.425, 19.1], [-9.64, 6.055, 19.231], [-7.185, 7.394, 19.275], [-12.038, 4.639, 19.283], [-14.462, 3.294, 19.219], [-8.18, 6.319, 21.441], [-15.453, 7.681, 21.433], [-10.6, 4.939, 21.442], [-13.031, 3.56, 21.437], [-8.174, 3.573, 21.41], [-15.458, 4.919, 21.418], [-10.62, 7.69, 21.413], [-13.02, 6.326, 21.416], [-6.699, 3.773, 23.638], [-13.968, 5.151, 23.638], [-9.122, 7.907, 23.638], [-11.545, 6.529, 23.638], [-9.122, 5.151, 23.638], [-6.699, 6.529, 23.638], [-11.545, 3.773, 23.638], [-13.968, 7.907, 23.638], [-7.652, 5.4, 25.854], [-14.921, 6.778, 25.854], [-10.075, 4.021, 25.854], [-12.498, 8.156, 25.854], [-7.652, 8.156, 25.854], [-14.921, 4.021, 25.854], [-10.075, 6.778, 25.854], [-12.498, 5.4, 25.854]]}, "structure_relaxed_by_DFT": {"cell_angstrom": [[0.0, 5.512, 0.0], [-9.691, 0.0, 0.0], [0.0, 0.0, 31.355]], "elements": ["O", "O", "O", "O", "Ta", "Ta", "Ta", "Ta", "O", "O", "O", "O", "O", "O", "O", "O", "O", "O", "O", "O", "Ta", "Ta", "Ta", "Ta", "O", "O", "O", "O", "O", "O", "O", "O", "Ta", "Ta", "Ta", "Ta", "O", "O", "O", "O", "O", "O", "O", "O", "O", "O", "O", "O", "Ta", "Ta", "Ta", "Ta", "O", "O", "O", "O", "Cu", "Cu", "Cu", "Cu", "Au", "Au", "Au", "Au", "Cu", "Cu", "Cu", "Cu", "Au", "Au", "Au", "Au", "Cu", "Cu", "Cu", "Cu", "Au", "Au", "Au", "Au", "Cu", "Cu", "Cu", "Cu", "Au", "Au", "Au", "Au"], "positions_angstrom": [[-4.699, 0.429, 5.5], [-9.545, 0.429, 5.5], [-0.143, 3.185, 5.5], [-4.989, 3.185, 5.5], [-3.766, 4.433, 6.303], [-8.612, 4.433, 6.303], [-1.078, 1.677, 6.302], [-5.924, 1.677, 6.302], [-2.555, 2.927, 6.341], [-7.401, 2.927, 6.341], [-2.287, 0.17, 6.339], [-7.133, 0.17, 6.339], [-4.359, 4.53, 8.094], [-9.205, 4.53, 8.094], [-0.487, 1.773, 8.094], [-5.333, 1.773, 8.094], [-2.145, 3.645, 9.439], [-6.991, 3.645, 9.439], [-2.701, 0.889, 9.439], [-7.547, 0.889, 9.439], [-1.196, 2.117, 9.828], [-6.042, 2.117, 9.828], [-3.649, 4.873, 9.827], [-8.495, 4.873, 9.827], [-0.35, 0.32, 10.637], [-5.196, 0.32, 10.637], [-4.496, 3.076, 10.637], [-9.341, 3.076, 10.637], [-2.072, 2.017, 11.754], [-6.921, 2.007, 11.747], [-2.771, 4.768, 11.759], [-7.62, 4.769, 11.743], [-1.228, 0.215, 12.562], [-6.067, 0.209, 12.551], [-3.615, 2.969, 12.584], [-8.471, 2.966, 12.535], [-0.285, 4.194, 12.956], [-5.126, 4.193, 12.937], [-4.574, 1.439, 12.95], [-9.4, 1.436, 12.945], [-2.972, 3.314, 14.336], [-7.723, 3.329, 14.256], [-1.921, 0.63, 14.29], [-6.773, 0.501, 14.302], [-4.731, 4.898, 16.096], [-9.418, 5.135, 15.778], [-0.239, 2.392, 15.973], [-4.977, 2.117, 15.884], [-3.55, 3.407, 16.16], [-8.398, 3.505, 16.001], [-1.251, 0.722, 16.062], [-6.179, 0.674, 16.082], [-2.581, 1.875, 16.965], [-7.483, 1.93, 16.713], [-2.162, 4.652, 16.687], [-7.158, 4.66, 16.971], [-7.25, 4.696, 18.991], [-14.558, 6.139, 19.14], [-9.664, 3.392, 19.141], [-12.091, 7.449, 18.988], [-9.672, 6.079, 19.043], [-7.194, 7.409, 19.145], [-12.047, 4.646, 19.156], [-14.46, 3.309, 19.047], [-8.203, 6.309, 21.28], [-15.452, 7.686, 21.282], [-10.596, 4.951, 21.29], [-13.044, 3.558, 21.285], [-8.172, 3.558, 21.256], [-15.457, 4.905, 21.256], [-10.62, 7.685, 21.248], [-13.025, 6.317, 21.256], [-6.688, 3.727, 23.445], [-13.957, 5.105, 23.445], [-9.111, 7.861, 23.445], [-11.534, 6.483, 23.445], [-9.111, 5.105, 23.445], [-6.688, 6.483, 23.445], [-11.534, 3.726, 23.445], [-13.957, 7.861, 23.445], [-7.642, 5.353, 25.661], [-14.91, 6.731, 25.661], [-10.065, 3.975, 25.661], [-12.488, 8.109, 25.661], [-7.642, 8.109, 25.661], [-14.91, 3.975, 25.661], [-10.065, 6.731, 25.661], [-12.488, 5.353, 25.661]]}, "run_times": ["search of a film's placings with PET-MAD (88 atoms): 69 s on 16 vCPUs (AMD EPYC).", "r²SCAN+rVV10 relaxation of a slab, 5 runs (32 to 88 atoms): 32 to 416 s each on 16 vCPUs (AMD EPYC).", "r²SCAN+rVV10 levels of a slab (88 atoms): 85 s on 16 vCPUs (AMD EPYC)."]}